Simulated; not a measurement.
{"defect": "a dangling bond on C, backed by three Si (a C adatom over a second-layer C)", "passivant": "F", "place": "0.4 Å into the amorphous SiO₂ from interface 1, the Si face, (0001), of 4H-SiC under SiO₂", "stack": "SiO₂ on the polar faces of 4H-SiC (model 2)", "series": ["one dangling bond's passivants (at H182, a dangling bond on C, backed by three Si (a C adatom over a second-layer C)) in a stack of SiO₂ on the polar faces of 4H-SiC (model 2), by the passivant", "F on the dangling bonds in a stack of SiO₂ on the polar faces of 4H-SiC (model 2)"], "model": "The clean cell has 280 atoms and is 11.1 × 11.1 Å in the plane. It repeats 15 Å of 4H-SiC and 11 Å of amorphous SiO₂, with no vacuum. In the plane the 4H-SiC has r²SCAN's lattice constant (a = 3.078 Å). The film is one small, fully bonded network of about 2.3 g/cm³, which stands in for the glass. Interface 1 has 11 Si–O bonds to the film, with one C adatom on three Si. Interface 2 has six C–Si and three C–O bonds to the film. The cell is one of 48 networks that were annealed by switching bonds under a model of springs, with eight H atoms on chosen sorts of site. The learned potential PET-MAD relaxed the lowest, and r²SCAN chose among eight for a low energy, a clean gap, a small field in the channel and a usual density. The cell was aged until 47 anneals and pushes with PET-MAD proposed nothing that r²SCAN put 0.01 eV lower. r²SCAN then relaxed its atoms and its period. A real interface has many local structures, and this is only one. The disorder of so small a cell leaves a built-in field of about 0.6 V/nm in the film, in HSE06, which shifts its levels with depth.", "method": "Plane-wave PAW DFT in our DFT code, with waves that fade out about a cutoff of 510 eV and end at 561, the one k-point (¼, ¼, ¼) and 0.01 eV of Gaussian smearing. The meta-GGA r²SCAN and the screened hybrid HSE06 each relaxed all the atoms, at a fixed lattice. The learned potential PET-MAD, which knows no charge, relaxed 12 starts of the bare defect and 40 with the passivant, and proposed their forms. Rough neutral single points, and then the relaxed states' orbitals, suggested which charges could be stable with the Fermi level between about -1.6 and 4.7 eV on HSE06's scale below. No charge past ±4 was tried, nor past ±2 in a cell that differs from the clean one only by an O atom or an added H. r²SCAN relaxed the likeliest forms, and any that were built by rule, with the charge +1, 0 or −1 when bare and +1 or 0 with the passivant. In each charge that the passivated one held, it also relaxed any new form among the lowest two that another learned potential found from those forms and 32 or more distortions. For the passivated defect that search had two rounds, whose starts and forms are counted together, repeats included. The second had more and other distortions, and handed up to twice as many forms to r²SCAN. HSE06 relaxed the lowest of them, and further starts. Each charge's lowest state was then solved again with a free spin and a search for lower electronic states. A charge counts only if it stays at the defect, and its periodic images are removed by this study's own solution of Komsa and Pasquarello's model for layered dielectrics. The single points are only of the charges that HSE06 holds. So small a cell can't show a shallow level. A layer's band edges are calculated apart, in the same functional on a k-mesh, and lined up by the potential at its inner atoms. They are the bulk material's, and lack a thin layer's confinement, though a monolayer's are those of the lone sheet. A crystal's have r²SCAN's shift from spin–orbit coupling, which nothing else has, and a glass's lie in the tails of its bands. No energy has vibrations or temperature.", "known_errors": "Against 10 measured activation energies of H₂'s reaction with dangling bonds and of the H's loss, with zero-point terms, HSE06 was 0.35 eV off on average (16% of their size). That missed our marks, but beat predicting no change between like cases. The others' mean misses were: HISS 0.36 eV (17%), r²SCAN 0.39 eV (18%). At the Si and Ge of a channel, its barriers counted from H₂ in the gas were on average 0.33 eV too low (21%), and its energies to free an H atom 0.48 eV too high (18%). Some of the measured barriers count from H₂ dissolved in the oxide, which could move that first error by 0.1 eV (6%) either way. Those are all in Si, SiGe, SiC or SiO₂, and no other material's, passivant's or step's energy was checked. r²SCAN's anharmonic X–H stretches were on average 2.6% from 12 measured ones, some of them on free surfaces. That failed our check, as it did no better between like cases than predicting no change. Against 10 measured levels of dangling bonds at Si and SiC under SiO₂, HSE06 was 0.58 eV off on average (28% of the gap). That failed our check, as it did no better between like cases than predicting no change. On Si its +1/0 levels were on average 0.31 eV too low (28%), and its 0/−1 levels 0.13 eV too high (12%). On SiC those of a C adatom over a second-layer C, which may not be the measured centre, were 2.01 eV too high (62%). On the hollow site, which was tried afterwards, its +1/0 level was 0.43 eV too low (13%), and its 0/−1 level 0.92 eV too high (28%). Against 46 measured levels of main-group defects in bulk crystals, placed in the middle of such stacks' channels, HSE06 gave a value for 43, and was 0.13 eV off on average (7% of the gap). That missed our marks, but beat predicting no change between like cases. Against 24 measured levels of transition metals placed likewise, HSE06 was 0.18 eV off on average (13% of the gap). That passed our check. Against 9 measured levels in insulators, which are less surely assigned, HSE06 gave a value for 7, and was 0.54 eV off on average (8% of the insulator's calculated gap), mostly too low. That missed our marks, but beat predicting no change between like cases. Against 36 measured valence offsets at insulators, HSE06 was 0.73 eV off on average (36% of their size), mostly too low. That missed our marks, but beat predicting no change between like cases. HSE06's isotropic hyperfine couplings were a median of 22% from 9 measured ones. That missed our marks, but beat predicting no change between like cases. This stack's HSE06 barrier for holes from 4H-SiC into amorphous SiO₂, at its (0001) face, is 0.59 eV (21%) under the median of 4 laboratories' measurements, which span 1.1 eV. This stack's HSE06 barrier for electrons from the valence edge of 4H-SiC into amorphous SiO₂, at its (0001) face, is 0.77 eV (13%) under one laboratory's measurement. A 4×4 k-mesh moved r²SCAN's formation energies of seven defects by up to 0.03 eV (about 1%) in a stack on Si that is 12 Å wide, and a Si vacancy's by 0.18 eV (about 5%) in one of 11 Å. The search for forms had one round unless the method says two, and it can miss a lower one, above all in a glass. After one round, a harder search put some charge over 0.1 eV lower in r²SCAN in 18 of 70 random defects, by 0.55 eV on average (19% of those formation energies) and up to 1.3. After two, a third round did so in 8 of 50 others, by 0.47 eV on average (23% of those formation energies) and up to 1.0. A state with fewer than two unpaired electrons had our DFT code's light search for lower electronic states, and its standard one lowered none of 180 such states. In 139 defects, VASP's r²SCAN levels on the same structures differed by 0.02 eV on average (0.8% of the first layer's HSE06 gap). In 73 cases drawn at random, a wider search from another seed found a passivated form over 0.1 eV lower in r²SCAN for 21, by up to 3.44 eV (74% of its binding energy). In 69 cases, VASP's r²SCAN binding energy on the same structures differed by 0.03 eV on average (0.5%).", "notes": ["The stack was built round an H atom at this site, so a larger passivant may have less room than one that was there as the insulator grew.", "In each charge the search preferred forms in which the passivant stays as a cap on that atom. One with other bonds can be lower.", "The lone interstitial: In HSE06's charge +1 it brings the new bonds Si83–F281 and C98–C131. In HSE06's charge −1 it brings the new bonds Si76–F281, Si79–F281 and Si86–F281.", "Bare: The defect may have further levels in its own layer's wider gap, since a charge whose orbital lies in the bands of 4H-SiC can't be kept on it here.", "Bare: At a level outside the gap of 4H-SiC, one of the two charges would in time give its carrier to those bands. It stays at the defect here, since this thin cell's gap is wider or its own atoms hold it.", "With the passivant: None of the other charges that were tried gave HSE06 a deep level in that range. This cell can't show a shallow level.", "With the passivant: The defect may have further levels in its own layer's wider gap, since a charge whose orbital lies in the bands of 4H-SiC can't be kept on it here."], "conventions": "Edges, levels and orbitals count from each functional's own valence edge of 4H-SiC, where that layer comes nearest to the bare defect, though a lone interstitial inside that layer counts from the edge at its own place. A built-in field makes that edge vary with depth, which moves any energy that changes the charge. A binding energy is what it takes to remove the passivant, and a reaction energy is negative where passivation gives energy off. An energy at an edge or at mid-gap has the Fermi level there in 4H-SiC, and each defect in its lowest held charge. Atoms keep their numbers in the clean stack, added ones follow those, and z runs across the layers. Each near atom is at its periodic image nearest the defect, so a bond may cross the cell's edge. An IAO charge is an atom's charge in our DFT code's intrinsic atomic orbitals.", "band_edges_eV": {"HSE06": {"4H-SiC": {"valence": 0.0, "conduction": 3.13}, "amorphous SiO₂": {"valence": -2.26, "conduction": 5.21}}, "HISS": {"4H-SiC": {"valence": 0.0, "conduction": 3.67}, "amorphous SiO₂": {"valence": -2.62, "conduction": 5.92}}, "TASK": {"4H-SiC": {"valence": 0.0, "conduction": 2.96}, "amorphous SiO₂": {"valence": -2.05, "conduction": 6.45}}, "r²SCAN": {"4H-SiC": {"valence": 0.0, "conduction": 2.6}, "amorphous SiO₂": {"valence": -1.85, "conduction": 4.52}}, "G₀W₀ from HSE06, in the bulk crystal, on HSE06's scale, with no like correction to the defect's levels": {"known_error": "G₀W₀'s edges aren't shown to be better than the hybrids'. It has no vertex terms or vibrations, its gap of Si is 1.41 eV, or 26% over the 1.12 measured at room temperature, and a start from r²SCAN made seven crystals' gaps 6 to 15% narrower.", "4H-SiC": {"valence": -0.68, "conduction": 3.01}}}, "binding_energy_eV": {"against a free F atom": {"with both in charge 0": {"HSE06": 4.78, "HISS": 4.77, "r²SCAN": 4.8}, "at the valence edge": {"HSE06": 2.25, "HISS": 1.89, "r²SCAN": 2.75}, "at mid-gap": {"HSE06": 3.82, "HISS": 3.73, "r²SCAN": 4.05}, "at the conduction edge": {"HSE06": 4.78, "HISS": 4.77, "r²SCAN": 4.8}}, "against interstitial F, as found at one place 7.2 Å into the 4H-SiC": {"at the valence edge, where HSE06 gives that the charge +1": {"HSE06": 2.32, "r²SCAN": 2.98}, "at mid-gap, where HSE06 gives that the charge −1": {"HSE06": 4.18, "r²SCAN": 4.04}, "at the conduction edge, where HSE06 gives that the charge −1": {"HSE06": 3.57, "r²SCAN": 3.49}}}, "reaction_energy_at_mid-gap_eV": {"exchanging atoms with F₂ molecules": {"HSE06": -3.04, "HISS": -3.08, "r²SCAN": -3.19}, "from HF, giving off 1/2 H₂": {"HSE06": -0.14, "HISS": -0.04, "r²SCAN": -0.38}}, "effect on the gap of 4H-SiC": {"bare, it has a deep level in the gap; with the passivant, it is neutral across the gap": ["HSE06", "HISS", "r²SCAN"]}, "lowest_held_charges_as_the_Fermi_level_rises_through_that_gap": {"bare": {"HSE06": ["+1", "0"], "HISS": ["+1", "0"], "TASK": ["+1", "0"], "r²SCAN": ["+1", "0"]}, "passivated": {"HSE06": ["0"], "HISS": ["0"], "r²SCAN": ["0"]}}, "charge_transition_levels_eV": {"bare": {"+1/0": {"HSE06": 2.53, "HISS": 2.88, "TASK": 2.17, "r²SCAN": 2.05}, "0/−1": {"HSE06": 3.37, "HISS": 3.91, "TASK": 3.04, "r²SCAN": 2.94}}, "passivated": "No deep level was found."}, "agreement_of_the_functionals": {"spread_of_the_binding_energy_at_mid-gap": "0.32 eV, or 8% of HSE06's binding energy", "all_give_the_reaction_with_the_elements_one_sign": true, "all_give_one_effect_on_the_gap": true}, "bare_at_mid-gap_in_HSE06": [{"charge": "+1", "net_spin_moment_mu_B": 0, "atoms": [{"atom": "C181", "bonds_angstrom": {"C162": 1.685, "Si179": 1.902, "Si176": 1.906, "Si178": 1.909}, "bond_angles_degrees": [62.1, 62.4, 62.7, 100.2, 100.2, 100.5], "iao_charge": -0.63, "iao_charge_in_the_clean_stack": -0.77}], "new_bonds_angstrom": {"C162–C181": 1.68}, "largest_move_of_a_host_atom_angstrom": {"within 5 Å": 0.46, "beyond": 0.03}, "included_correction_for_periodic_images_eV": 0.09}], "passivated_in_HSE06": [{"charge": "0", "net_spin_moment_mu_B": 0, "atoms": [{"atom": "F281", "bonds_angstrom": {"C181": 1.329}, "iao_charge": -0.25}, {"atom": "C181", "bonds_angstrom": {"F281": 1.329, "Si176": 2.005, "Si179": 2.017, "Si178": 2.032}, "bond_angles_degrees": [83.3, 83.7, 84.1, 128.4, 129.8, 130.6], "iao_charge": -0.29, "iao_charge_in_the_clean_stack": -0.77}], "new_bonds_angstrom": {"C181–F281": 1.33}, "largest_move_of_a_host_atom_angstrom": {"within 5 Å": 0.23, "beyond": 0.09}, "included_correction_for_periodic_images_eV": 0.0, "near_atoms_angstrom": {"F281": [-0.02, 0.01, 0.66], "C181": [0.02, -0.01, -0.66], "Si176": [-1.47, -0.46, -1.94], "Si179": [0.41, 1.48, -1.97], "Si178": [1.15, -1.11, -1.94], "C162": [0.03, -0.04, -2.92], "O259": [1.71, 1.74, 1.67], "O251": [0.86, -2.45, 1.77], "O253": [-0.94, -0.93, 2.88], "O246": [-2.57, 0.97, 1.87], "O222": [-2.37, 2.33, -0.31], "O229": [3.32, 0.92, -0.27], "Si215": [0.27, -1.93, 3.18], "Si202": [-2.18, 0.05, 3.12], "C158": [-2.1, -2.22, -2.33], "C159": [-2.9, 0.69, -2.48], "C154": [-0.77, 2.89, -2.47], "C164": [2.97, -0.78, -2.42], "C165": [2.13, 2.15, -2.48]}}], "charges_tried_and_not_held_with_the_passivant": {"HSE06": {"+1": "a hole lay in the stack's own filled states, wholly or in part"}, "r²SCAN": {"+1": "a hole lay in the stack's own filled states, wholly or in part"}}, "run_times": ["r²SCAN relaxation in our DFT code, 30 runs (279 to 281 atoms): 42 to 497 s each on 16 vCPUs (AMD EPYC, AMD EPYC 9755, Intel Xeon, Intel Xeon 6975P-C, Intel Xeon Platinum 8488C).", "search of the defect's forms with the learned potential PET-MAD, 5 runs (279 to 281 atoms): 276 to 417 s each on 16 vCPUs (AMD EPYC, Intel Xeon).", "r²SCAN single point with a search for lower states in our DFT code, 10 runs (279 to 281 atoms): 78 to 286 s each on 16 vCPUs (AMD EPYC, Intel Xeon, Intel Xeon 6975P-C).", "r²SCAN rough single points on the proposed forms in our DFT code, 10 runs (279 to 281 atoms): 20 to 145 s each on 16 vCPUs (AMD EPYC, AMD EPYC 9755, Intel Xeon, Intel Xeon 6975P-C).", "HSE06 relaxation in our DFT code, 5 runs (280 to 281 atoms): 203 to 922 s each on 16 vCPUs (AMD EPYC, Intel Xeon).", "HSE06 single point with a search for lower states in our DFT code, 4 runs (279 to 280 atoms): 28 to 41 s each on one H200.", "HSE06 relaxation in our DFT code, 3 runs (279 atoms): 16 to 20 s each on one H200.", "HISS single point with a search for lower states in our DFT code, 4 runs (279 to 280 atoms): 49 to 70 s each on one H200.", "TASK single point with a search for lower states in our DFT code, 4 runs (279 to 280 atoms): 82 to 139 s each on 16 vCPUs (AMD EPYC).", "r²SCAN relaxation in our DFT code, 2 runs (280 atoms): 11 to 13 s each on one H100.", "relaxations with a learned potential, and not DFT, 8 runs (280 to 281 atoms): 7 to 15 s each on one shared H100.", "r²SCAN single point with a search for lower states in our DFT code (280 atoms): 12 s on one H100.", "HSE06 relaxation in our DFT code, 2 runs (280 atoms): 15 to 40 s each on one H100.", "HSE06 single point with a search for lower states in our DFT code (280 atoms): 31 s on one H100.", "HISS single point with a search for lower states in our DFT code (280 atoms): 45 s on one H100.", "HSE06 single point with a search for lower states in our DFT code, 3 runs (281 atoms): 790 to 1,124 s each on 32 vCPUs (AMD EPYC 9755, Intel Xeon)."]}